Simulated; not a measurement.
{"formula": "CsCaHCl2", "space_group": "P4/mmm", "property": "refractive index and optical absorption", "method": {"name": "r²SCAN+rVV10 by independent particles, moved to HSE06's gap, without excitons, local fields, phonons or spin–orbit coupling", "program": "dft", "known_error": "In our tests on 54 crystals with direct gaps over 1.2 eV, it missed the refractive index measured below the gap by 3% on average, while Abbe numbers were about a quarter too high, and absorption near the edge was often only half the measured."}, "notes": ["The onsets rest on HSE06's gap, which is too narrow in such halides, and leave out excitons, which lower a real edge and so take back part of that error. In our tests on five, that gap lay from 1.5 eV under the measured edge of absorption to 0.3 above it.", "The remaining notes are on the crystal's structure and ground state.", "The gap in r²SCAN+rVV10 is typically 20 to 30% too narrow, by our tests."], "structure": {"cell": {"a": 5.488, "c": 4.457}, "sites": [["Cs", "1a", 0, 0, 0], ["Ca", "1d", 0.5, 0.5, 0.5], ["H", "1c", 0.5, 0.5, 0], ["Cl", "2e", 0, 0.5, 0.5]], "relaxed_in": "r²SCAN+rVV10", "starting_structure": "a calculated one from the Alexandria database"}, "values": {"refractive_index_at_long_wavelengths": 1.68, "electronic_permittivity": 2.82, "refractive_index_at_589_nm": 1.71, "refractive_index_at_589_nm_by_polarisation": {"across c": 1.71, "along c": 1.69}, "birefringence_at_long_wavelengths": 0.021, "birefringence_at_589_nm": 0.024, "abbe_number": 38, "onset_of_direct_absorption_at_1_per_μm_eV": 4.92, "onset_above_band_gap_eV": 0.25, "onset_of_direct_absorption_at_10_per_μm_eV": 5.15, "direct_absorption_at_589_nm_per_μm": 0, "efficiency_of_an_ideal_solar_cell_0.5_μm_thick_by_direct_absorption_percent": 0.0}, "ground_state": {"method": "r²SCAN+rVV10", "program": "dft", "energy_above_hull_meV_per_atom": 49, "magnetic_order": "none"}, "notes_on_the_results": {"notes": ["Every transition is moved up by 0.86 eV, which makes the least direct gap 4.92 eV, as in HSE06. The band gap in HSE06 is 4.68 eV, and without phonons nothing is absorbed between the two.", "The transition across r²SCAN+rVV10's least direct gap, at R, is allowed: its Kane energy 2|p|²/m is 1.56 eV, as a mean over polarisations (2.3 across c and 0.00 along c).", "Some polarisation reaches 1 per μm at 4.92 eV, and at 5.35 eV all of them do, a spread of 0.43 eV. By axis, it is first reached at 4.92 eV across c and 5.35 eV along c.", "Up to 12 eV, the mean ε₂, smoothed by 0.1 eV, has 6 peaks, of which the lowest in energy and the most prominent are 0.74 at 5.3 eV, 3.7 at 8.9 eV, 4.0 at 10.2 eV and 3.5 at 11.2 eV."]}, "run_times": {"this_property": ["HSE06 single point with band energies (5 atoms, 54 k-points, bands at 3 k-points): 4 s on 16 vCPUs (AMD EPYC).", "r²SCAN+rVV10 single point with independent-particle optics (5 atoms, 175 k-points, 47 bands, k·p interpolation between the k-points): 19 s on 4 vCPUs (Intel Xeon).", "r²SCAN+rVV10 single point with independent-particle optics (5 atoms, 175 k-points, 1 k-point for the optics, 18 empty bands): 10 s on 4 vCPUs (Intel Xeon).", "Together these used 3.0 vCPU-minutes."]}}